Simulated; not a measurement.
{"formula": "La3Nb8O24", "space_group": "C2/m", "property": "Bader charges", "method": {"name": "r²SCAN, with Bader's analysis of the density", "program": "our DFT code", "known_error": "In our tests on over 100 crystals, our DFT code's and VASP's mean charges of an element differed by 0.01 e in the median, and by about 0.3 e at most, in perchlorates, where our DFT code's match a calculation with all the electrons."}, "notes": ["Sites are numbered by element in the order of the structure's list, and are given only where an element's atoms differ by 0.05 e or more.", "A Bader charge is not an oxidation state: in a salt it's usually smaller, and in an alloy it also counts how the atoms share the space.", "Our own script averages the atoms' charges, and gives any maximum of the density on a bond between two like atoms of a non-metal or metalloid to those atoms.", "Electrons between the atoms, as in an electride, count as an atom's unless the density has a maximum there."], "caution": "The crystal's structure or ground state is in some doubt; see the notes after the results.", "structure": {"cell": {"a": 15.712, "b": 7.836, "c": 8.886, "beta": 116.19}, "sites": [["La", "2a", 0, 0, 0], ["La", "4i", 0.2478, 0, -0.0004], ["Nb", "8j", 0.0581, 0.2539, 0.7392], ["Nb", "8j", 0.1882, 0.2529, 0.2607], ["O", "4f", 0.25, 0.25, 0.5], ["O", "4h", 0, 0.2662, 0.5], ["O", "4i", 0.0658, 0, 0.7561], ["O", "4i", 0.1862, 0, 0.2387], ["O", "4i", 0.315, 0, 0.7775], ["O", "4i", 0.4245, 0, 0.2172], ["O", "8j", 0.0579, 0.2398, 0.232], ["O", "8j", 0.1279, 0.2232, -0.0002], ["O", "8j", 0.1943, 0.2498, 0.7769]], "relaxed_in": "r²SCAN", "starting_structure": "a calculated one from the Materials Project"}, "values": {"mean_charges_e": {"La": 2.19, "Nb": 2.88, "O": -1.23}, "charges_of_unlike_sites_e": {"O1": -1.15, "O2": -1.16, "O3": -1.25, "O4": -1.25, "O5": -1.21, "O6": -1.21, "O7": -1.2, "O8": -1.31, "O9": -1.27}, "mean_basin_volumes_Å3": {"La": 16.9, "Nb": 9.2, "O": 14.6}}, "ground_state": {"method": "r²SCAN", "program": "our DFT code", "energy_above_hull_meV_per_atom": 12, "magnetic_order": "none"}, "notes_on_the_results": {"notes": ["The basins leave out 3% of the cell, where the density is under 0.001 electrons per bohr³.", "The remaining notes are on the crystal's structure and ground state.", "The ground state's Fermi level lies about 0.5 eV above a gap of about 2.3 eV, with 1 electron between them for every 35 atoms. A functional without exact exchange, or a high symmetry, can spread out a carrier that the real crystal traps."]}, "run_times": {"this_property": ["Our DFT code, r²SCAN single point with Bader charges (35 atoms, 200 k-points): 45 s on 16 vCPUs (AMD EPYC)."]}}